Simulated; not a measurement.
{"formula": "ThCo3", "space_group": "R-3m", "property": "electric field gradients and quadrupole couplings", "method": {"name": "r²SCAN", "program": "dft", "known_error": "In our tests on 74 crystals, none a known magnet or with a U, 83 quadrupole couplings lay typically 10% from the measured ones, but small ones can be far off, and in four salts with nearly degenerate d orbitals Fe's Mössbauer splittings were mostly 1.6 to 3 times too large."}, "notes": ["The gradients are for atoms at rest. Vzz is the tensor's principal value of largest size. A coupling is the size of eQVzz/h, for the isotope's tabulated quadrupole moment Q (Stone, IAEA, INDC(NDS)-0833, 2021). A site's number counts its element's sites in the structure's order.", "Spin–orbit coupling is left out, which can move the gradients at and beside Th. In our tests it moved some heavy elements' by next to nothing, and Bi's in Bi₂Se₃ by over half.", "We haven't compared a gradient at Th1 and Th2 with measurement, so the known error doesn't cover it.", "The remaining notes are on the crystal's structure and ground state.", "r²SCAN puts the magnetic metals Cr, Fe and Co too low in energy beside many of their compounds, so one that has been made can seem unstable, most of all where that element is among its competing phases.", "r²SCAN can give a metal moments that are too large, or that the real one lacks, and can choose the wrong order."], "caution": "Some of these results are doubtful; see the notes after them.", "values": {"sites": {"Th1": {"Vzz_1e21_V_per_m2": 1.41, "asymmetry": 0.0, "isotope": "229Th", "quadrupole_coupling_size_MHz": 106, "highest_NQR_line_MHz": 31.7}, "Th2": {"Vzz_1e21_V_per_m2": -16.7, "asymmetry": 0.0, "isotope": "229Th", "quadrupole_coupling_size_MHz": 1257, "highest_NQR_line_MHz": 377}, "Co1": {"Vzz_1e21_V_per_m2": -2.71, "asymmetry": 0.0, "Vzz_axis": "along c", "isotope": "59Co", "quadrupole_coupling_size_MHz": 27.5, "highest_NQR_line_MHz": 5.89}, "Co2": {"Vzz_1e21_V_per_m2": -5.89, "asymmetry": 0.0, "Vzz_axis": "along c", "isotope": "59Co", "quadrupole_coupling_size_MHz": 59.9, "highest_NQR_line_MHz": 12.8}, "Co3": {"Vzz_1e21_V_per_m2": -2.39, "asymmetry": 0.98, "isotope": "59Co", "quadrupole_coupling_size_MHz": 24.3, "highest_NQR_line_MHz": 4.67}}}, "structure": {"cell": {"a": 4.923, "c": 25.913}, "sites": [["Th", "3a", 0, 0, 0], ["Th", "6c", 0, 0, 0.1374], ["Co", "3b", 0, 0, 0.5], ["Co", "6c", 0, 0, 0.3307], ["Co", "18h", 0.1648, 0.8352, 0.4127]], "relaxed_in": "r²SCAN", "starting_structure": "a calculated one from the Materials Project"}, "ground_state": {"method": "r²SCAN", "program": "dft", "energy_above_hull_meV_per_atom": 54, "magnetic_order": "antiferromagnetic", "kind_of_order_is_decided_in_this_method": false}, "notes_on_the_results": {"notes": ["By Löwdin's projections, Co1's d orbitals hold 7.85 electrons, and dxy + dx²−y² − (dxz + dyz)/2 − dz² is +0.15, with z along the axis of Vzz; Co2's d orbitals hold 7.85 electrons, and dxy + dx²−y² − (dxz + dyz)/2 − dz² is +0.06, with z along the axis of Vzz; Co3's d orbitals hold 7.77 electrons, and dxy + dx²−y² − (dxz + dyz)/2 − dz² is +0.09, with z along the axis of Vzz. These counts move charge from anions to cations, so they compare only between sites with like neighbours, and to about 0.03 electron. A positive imbalance makes Vzz more positive, but uneven p orbitals, which aren't counted, often outweigh it.", "At Th1 and Th2, a coarser mesh of k-points may change the gradient by up to a quarter, or by 0.04 × 10²¹ V/m² where it is small.", "The gradients are those of the magnetic state, whose order, uneven filling of the orbitals or slight distortion can give a site a gradient or an asymmetry that the structure's symmetry forbids. Where it makes a site's atoms differ, the largest is given. Vzz runs from −5.89 to −5.57 at Co2, from ±2.10 to 2.39 at Co3 and from −16.7 to −14.7 at Th2. An NQR line leaves out the hyperfine field of that order, which would split it.", "Where the asymmetry is near 1, Vzz's sign and axis say little.", "The remaining notes are on the crystal's structure and ground state.", "The magnetic order is undecided, since the lowest states are too close to rank with confidence.", "In its magnetic order, a distortion shifts atoms by up to 0.05 Å, which is averaged out in the structure that is given."]}, "run_times": {"this_property": ["r²SCAN single point with electric field gradients, 2 runs (24 atoms, spin-polarised): 2.2 min (256 k-points) and 4.0 min (675 k-points) on 16 vCPUs (AMD EPYC).", "r²SCAN single point (24 atoms, 256 k-points, spin-polarised): 2.7 min on 16 vCPUs (AMD EPYC).", "Together these used 2.4 vCPU-hours."]}}